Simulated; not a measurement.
{"formula": "Y2Ge2O7", "space_group": "P4_32_12", "property": "elastic stiffness", "method": {"name": "r²SCAN, from the stresses under strains of about 1% with the atoms relaxed, at 0 K", "program": "dft", "known_error": "In our tests of r²SCAN on semiconductors and insulators without moments, the bulk modulus was typically 6% from the measured one (167 crystals), and the shear modulus 4%, mostly too high (57)."}, "notes": ["The constants are the independent ones, in Voigt's notation, with x along a and y in the plane of a and b.", "The first three moduli are a polycrystal's, as Hill's means of Reuss's and Voigt's bounds, and they give the sound speeds and the Debye temperature. The hydrostatic bulk modulus is a single crystal's, in the limit of zero pressure. The minimum conductivity is Cahill's estimate of what vibrations alone would carry in the same solid fully disordered, at high temperature, and isn't the crystal's.", "An elastically stable crystal can still have unstable vibrations.", "The remaining notes are on the crystal's structure and ground state.", "A real form can lie above another if it is made at high pressure or temperature. DFT can also misrank two forms, as r²SCAN puts rutile above anatase, and hcp Co above bcc.", "The gap in r²SCAN is typically 20 to 30% too narrow, by our tests."], "values": {"bulk_modulus_GPa": 147, "shear_modulus_GPa": 60.9, "young_modulus_GPa": 161, "poisson_ratio": 0.32, "elastically_stable": true, "elastic_constants_GPa": {"C11": 264, "C12": 92.6, "C13": 83.8, "C33": 279, "C44": 42.4, "C66": 55.5}, "density_g_per_cm3": 5.02, "hydrostatic_bulk_modulus_GPa": 147, "bulk_modulus_bounds_GPa": [147, 147], "shear_modulus_bounds_GPa": [57.3, 64.5], "universal_anisotropy_index": 0.63, "bulk_over_shear_modulus": 2.42, "young_moduli_along_x_y_z_GPa": [220, 220, 239], "linear_compressibilities_along_x_y_z_per_TPa": [2.29, 2.29, 2.21], "longitudinal_sound_speed_km_per_s": 6.75, "transverse_sound_speed_km_per_s": 3.48, "mean_sound_speed_km_per_s": 3.9, "debye_temperature_K": 493, "minimum_lattice_thermal_conductivity_W_per_m_K": 1.4}, "structure": {"cell": {"a": 6.814, "c": 12.412}, "sites": [["Y", "8b", 0.1244, 0.3528, 0.385], ["Ge", "8b", 0.0994, 0.1525, 0.8696], ["O", "4a", 0.1959, 0.1959, 0], ["O", "8b", 0.0313, 0.0771, 0.6264], ["O", "8b", 0.0626, 0.6619, 0.3214], ["O", "8b", 0.1431, 0.3152, 0.205]], "relaxed_in": "r²SCAN", "starting_structure": "a measured one from the Crystallography Open Database"}, "ground_state": {"method": "r²SCAN", "program": "dft", "energy_above_hull_meV_per_atom": 8, "magnetic_order": "none"}, "notes_on_the_results": {"notes": ["The remaining notes are on the crystal's structure and ground state.", "The crystal lies 8 meV per atom above another structure of this formula, one from the Materials Project in space group Fd-3m."]}, "run_times": {"this_property": ["r²SCAN relaxation in a fixed cell for the elastic constants, 5 runs (44 atoms, 36 k-points): from 83 s (7 steps) to 4.9 min (8 steps) on 16 vCPUs, summing to 15 min."]}}